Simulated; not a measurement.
{"formula": "SmPd2Al3", "space_group": "P6/mmm", "property": "sound speeds, the Debye temperature, and rough estimates of the thermal conductivity", "method": {"name": "Christoffel's equation for sound, starting from the crystal as relaxed in r²SCAN+D4", "program": "dft", "run_in": "r²SCAN+D4", "by_quantity": ["Debye temperature, longitudinal speed of sound, transverse speed of sound: r²SCAN+D4, from the elastic constants"], "in_general": "The elastic constants, from strained cells in the ground state's own method, give the speeds and the Debye temperature. Cahill's model gives the conductivity of a glass, and Slack's formula a rough one for the crystal, with no scattering calculated and the anharmonicity guessed from Poisson's ratio. In our test on 51 measured crystals, with r²SCAN's elastic constants, Slack's was typically off by a factor of 2.6, either way. The ground state's own program gives the stresses. Our own scripts fit the elastic constants to them, and apply the published formulas.", "caveats": ["Our PAW files hold the 4f electrons of Sm in the core, as those of a trivalent ion, so its 4f moments and levels are left out unless a method treats that shell by name."]}, "structure": {"cell": {"a": 5.392, "c": 4.203}, "sites": [["Sm", "1a", 0, 0, 0], ["Pd", "2c", "1/3", "2/3", 0], ["Al", "3g", 0.5, 0, 0.5]], "relaxed_in": "r²SCAN+D4", "starting_structure": "a measured one from the Crystallography Open Database"}, "values": {"longitudinal_sound_speed_of_a_polycrystal_in_km/s": 5.55, "shear_sound_speed_of_a_polycrystal_in_km/s": 3.12, "Debye_mean_of_the_sound_speeds_in_km/s": 3.47, "highest_sound_speed_in_any_direction_in_km/s": 6.04, "lowest_sound_speed_in_any_direction_in_km/s": 2.98, "acoustic_impedance_of_a_polycrystal_in_MRayl": 38.7, "Debye_temperature_from_the_elastic_constants_in_K": 397, "least_lattice_thermal_conductivity_at_300_K_by_Cahill's_model_in_W/(m_K)": 0.87, "lattice_thermal_conductivity_at_300_K_by_Slack's_formula_in_W/(m_K)": null}, "notes_on_the_results": {"notes": ["Sound, from the elastic constants by the DFT code's r²SCAN+D4: in a polycrystal 5.55 km/s lengthwise and 3.12 in shear, from a bulk modulus of 124 GPa, a shear modulus of 68.0 GPa and a density of 6.97 g/cm³. Its acoustic impedance is 38.7 MRayl.", "The three waves' speeds in km/s are 5.36, 3.16 and 2.98 along a; 6.04, 3.16 and 3.16 along c. Over all directions they range from 2.98 to 6.04.", "Debye temperature: 397 K, from a mean speed of 3.47 km/s, which is over the single crystal's directions and weights the slowest waves most.", "Cahill's model gives 0.87 W/(m K) at 300 K for the conductivity that its lattice would have as a glass, which is roughly the least that it could have.", "In r²SCAN+D4 it is a metal, whose electrons carry and scatter heat, so Slack's estimate is left out.", "A scan of these strained cells with the program dftd4 found no sharp step in D4."]}, "run_times": {"this_calculation": ["r²SCAN+D4 relaxation in a fixed cell for the elastic constants, 5 runs (6 atoms, 2,704 k-points): from 6 s (1 step) to 1.8 min (3 steps) on 16 vCPUs, summing to 2.7 min.", "dftd4, D4 dispersion coefficients under strain (6 atoms): 1 s on 4 vCPUs (AMD EPYC).", "Together these used 43 vCPU-minutes."]}}